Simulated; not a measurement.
{"formula": "SrIr2Ga9", "space_group": "P6/mmm", "property": "plasma frequency and Fermi velocity", "method": {"name": "r²SCAN", "program": "The DFT code and BoltzTraP2 26.3.1", "known_error": "In our tests on 28 metals, its plasma frequencies missed the measured ones by 13% in the median and were mostly too high, most of all in the magnets Fe and FeSn, at 1.7 and 2.6 times the measured."}, "notes": ["BoltzTraP2 interpolated the bands from 90 irreducible k-points. The sums over the Fermi surface are at 300 K, without spin–orbit coupling. The plasma frequency is Drude's, unscreened. All electrons are taken to have one mean free path λ, which isn't calculated. Correlations that make electrons heavier are left out."], "structure": {"cell": {"a": 8.127, "c": 3.931}, "sites": [["Sr", "1a", 0, 0, 0], ["Ir", "2c", "1/3", "2/3", 0], ["Ga", "3f", 0.5, 0, 0], ["Ga", "6m", 0.2033, 0.4066, 0.5]], "relaxed_in": "r²SCAN", "starting_structure": "a calculated one from the Alexandria database"}, "values": {"plasma_frequency_eV": 3.21, "rms_fermi_velocity_1e5_m_per_s": 7.23, "resistivity_times_mean_free_path_1e-16_ohm_m2": 35.0, "lowest_plasma_frequency_eV": 3.03, "highest_plasma_frequency_eV": 3.54, "resistivity_times_mean_free_path_along_best_axis_1e-16_ohm_m2": 29.4, "resistivity_times_mean_free_path_along_worst_axis_1e-16_ohm_m2": 38.6}, "ground_state": {"method": "r²SCAN", "program": "dft", "energy_above_hull_meV_per_atom": 35, "magnetic_order": "none"}, "notes_on_the_results": {"notes": ["The plasma frequency is 3.03 eV in the ab plane and 3.54 along c, with a root mean square of 3.21. On their own k-mesh, these sums have 0.14 states per eV and atom at the Fermi level.", "The resistivity times λ is 38.6 × 10⁻¹⁶ Ω m² in the ab plane and 29.4 along c, with a harmonic mean of 35.0."]}, "run_times": {"this_property": ["r²SCAN single point with band energies (12 atoms, 250 k-points, bands at 49 k-points): 27 s on 4 vCPUs (AMD EPYC).", "r²SCAN single point with band energies, 2 runs (12 atoms, 250 k-points): 10 s (bands at 90 k-points) and 13 s (bands at 320 k-points) on 16 vCPUs (AMD EPYC).", "BoltzTraP2, band interpolation and Boltzmann transport, 2 runs (12 atoms, 6 bands): 8 s (90 irreducible k-points) and 9 s (49 irreducible k-points) on 4 vCPUs (Intel Xeon).", "Together these used 9.1 vCPU-minutes."]}}